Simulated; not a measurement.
{"material": "amorphous Si₂₅Se₇₅", "nominal_atomic_percent": {"Se": 75.0, "Si": 25.0}, "how_its_cells_were_made": "A learned potential (a NEP) cooled 6 melts of about 100 atoms (starting temperature 1200 K) at 0.7 K/ps, under 0.3 GPa, and another, PET-MAD, annealed them. VASP, in r²SCAN+rVV10 without spin, then relaxed each glass's atoms and volume at 0 K. The melts were cooled under a load, which was chosen to bring six trial glasses near their measured densities. So fast a quench leaves more disorder than a real glass has, and the composition may really crystallise or unmix.", "cell": "Number 6 of 6. One cell's values scatter about the glass's.", "atoms_in_the_cell": {"Se": 75, "Si": 25}, "structure": {"method": "A learned potential's quench, last relaxed in r²SCAN+rVV10 by our DFT code.", "cubic_cell_side_angstrom": 14.604, "positions_angstrom": {"Se": [[2.09, 11.24, 2.34], [0.78, 3.58, 7.94], [3.1, 3.98, 11.26], [4.44, 8.58, 11.61], [11.37, 0.61, 3.52], [10.42, 8.97, 7.53], [11.58, 4.53, 8.43], [11.06, 1.31, 5.78], [14.39, 5.77, 10.59], [1.53, 13.18, 11.48], [11.22, 12.62, 8.05], [5.34, 1.3, 10.94], [5.23, 12.22, 0.41], [14.02, 12.61, 10.65], [8.36, 4.68, 6.35], [8.15, 3.21, 3.0], [6.36, 11.83, 11.5], [5.2, 5.27, 2.02], [5.93, 8.7, 1.53], [6.75, 9.58, 8.78], [10.77, 7.46, 12.65], [5.66, 4.09, 8.6], [8.78, 2.17, 9.27], [1.61, 8.43, 14.41], [0.43, 10.32, 8.12], [10.48, 1.19, 0.4], [12.9, 11.93, 14.12], [7.73, 11.6, 7.95], [5.03, 3.19, 4.99], [4.43, 14.1, 4.06], [7.47, 0.92, 5.96], [1.63, 0.72, 10.38], [9.61, 5.14, 0.6], [13.3, 3.3, 1.42], [12.82, 7.06, 1.16], [7.41, 8.21, 12.37], [11.76, 8.74, 4.08], [4.28, 7.4, 2.55], [0.63, 9.58, 1.53], [5.03, 7.0, 9.9], [10.9, 3.37, 12.06], [2.3, 6.96, 7.85], [9.85, 10.46, 10.79], [12.92, 8.61, 12.46], [0.18, 5.6, 3.64], [2.09, 8.63, 10.91], [1.27, 9.97, 12.57], [1.19, 9.21, 4.93], [3.83, 11.3, 6.59], [9.96, 13.38, 3.47], [7.16, 0.27, 13.54], [9.65, 9.01, 0.98], [1.32, 13.17, 1.18], [12.51, 1.3, 9.28], [8.74, 6.08, 9.54], [3.92, 0.43, 7.4], [11.23, 4.99, 4.13], [2.96, 1.08, 13.85], [11.93, 11.92, 5.88], [6.72, 4.59, 12.29], [13.6, 0.94, 13.08], [13.63, 13.15, 1.42], [10.73, 14.05, 11.65], [8.19, 6.95, 3.72], [4.74, 2.44, 0.0], [13.52, 6.92, 7.1], [2.31, 2.68, 2.75], [1.83, 5.03, 0.19], [13.22, 2.28, 5.74], [4.89, 9.97, 14.42], [13.31, 7.92, 10.33], [9.07, 12.06, 14.31], [1.02, 13.14, 5.65], [7.97, 14.25, 2.49], [8.66, 10.37, 4.41]], "Si": [[7.32, 3.04, 5.14], [9.62, 8.68, 3.22], [12.86, 13.5, 12.43], [3.28, 13.41, 5.91], [3.2, 1.73, 11.66], [12.82, 5.24, 2.55], [13.17, 2.96, 7.88], [6.98, 12.59, 13.56], [10.65, 10.05, 5.55], [5.3, 3.56, 10.81], [10.92, 2.84, 9.82], [0.43, 5.78, 8.42], [10.72, 7.11, 0.28], [6.98, 6.43, 10.96], [9.32, 5.16, 2.88], [3.51, 3.92, 1.22], [7.59, 10.01, 10.88], [5.2, 1.01, 5.61], [0.69, 8.36, 6.98], [11.34, 1.27, 12.87], [7.93, 4.16, 8.53], [0.75, 4.11, 1.99], [1.58, 11.03, 6.29], [8.79, 14.24, 0.37], [9.8, 10.89, 8.55]]}}, "density": {"method": "The volume that VASP's r²SCAN+rVV10 gave after the learned potential's quench.", "known_error": "It was about 4% under the measured density in 32 chalcogenide glasses and films.", "g_per_cm3": 3.53}, "thermal_conductivity": {"method": "Calculated by the harmonic theory of Allen and Feldman, in r²SCAN+rVV10 without spin, by our plane-wave PAW DFT code. That relaxed the cell's atoms again at its volume, to 0.003 eV/Å, and found its force constants by perturbation theory, at 300 eV and Γ. They were interpolated to 4×4×4 wavevectors, with the long-ranged forces of the Born charges. A mode's diffusivity sums its couplings to the others by the heat flux, and we gave that sum's delta function a Gaussian's standard deviation of 0.44 meV, which is four spacings of the lower half of the modes. The modes have Bose–Einstein statistics, and the structure is frozen at every temperature. Anharmonicity, the long free paths of sound waves, any electrons' heat and a film's interfaces are left out.", "known_error": "It usually reads low, and it failed its check on changes. For about 35 chalcogenide glasses and films at room temperature, it gave a median of about 0.75 of the measured value, and 0.6 to 1.15 for eight in ten. Most bulk selenides read about 0.7, as did Ge₂Sb₂Te₅, the best-measured film, while one laboratory's films and two Te-rich glasses mostly read high. It followed the changes among bulk Ge–Ga–Se glasses, but among like tellurides it did worse than assuming none. Other temperatures are unchecked, and many such glasses soften or crystallise below 600 K.", "at_300_k_w_per_m_k": 0.153, "along_x_y_and_z_at_300_k_w_per_m_k": [0.149, 0.163, 0.145], "by_temperature_w_per_m_k": {"100 K": 0.125, "150 K": 0.137, "200 K": 0.144, "250 K": 0.149, "300 K": 0.153, "400 K": 0.156, "500 K": 0.158, "600 K": 0.159}}, "dielectric_response": {"method": "Perturbation theory in r²SCAN+rVV10 by our DFT code, on one shifted k-point, with the ions' part from the harmonic modes at Γ. One soft mode can dominate that part in a cell.", "known_error": "These weren't checked against measurements, and defect levels in a quenched cell's gap can inflate them. In 99 chalcogenide cells the electronic constant was a median 6% above that of a method in VASP, and the static one 9%.", "electronic_dielectric_constant": 5.11, "static_dielectric_constant": 6.65, "mean_born_charges_e": {"Se": -0.75, "Si": 2.25}}, "run_times": ["r²SCAN+rVV10 relaxation, perturbation theory with a field and Allen–Feldman sums in our DFT code (100 atoms): 854 s on 16 vCPUs (AMD EPYC)."]}